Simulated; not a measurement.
{"formula": "Ba2Pt6BAs", "space_group": "R-3m", "property": "relaxed structure and formation energy", "method": {"name": "r²SCAN", "program": "our DFT code", "known_error": "On alloys and other crystals with few anions or none in our tests, it missed measured formation enthalpies by 0.05 eV per atom and volumes by 1.5% on average. Its competing phases and elements may have used any of our builds. Put on one zero, their energies agreed within 0.13 meV per atom in nine of ten, but about one magnetic run in fifty ended in another state."}, "notes": ["A learned potential took the relaxation's first steps, and DFT finished it. No distortion of lower symmetry was looked for, except any that an order of spins or orbitals brings, so the crystal may be unstable against one.", "The values with spin–orbit coupling rest on a further run, with no atom moved. All the others leave it out. In our tests on six compounds, our DFT code and VASP differed by 0.01 eV per atom on average in the coupling's effect on the formation energy.", "The hull is built from a list of measured and predicted phases of these elements, in the same method. Most of those were relaxed by a learned potential and then loosely by DFT, which in a few left the potential's cell as it was.", "In our tests the cohesive energies of 22 transition metals missed by 0.4 eV per atom on average, and a compound carries its elements' errors in proportion.", "The states at the Fermi level are averaged over about 0.1 eV.", "Our list of phases has no other structure of this formula, so none was compared."], "structure": {"cell": {"a": 6.272, "c": 17.265}, "sites": [["Ba", "6c", 0, 0, 0.2121], ["Pt", "18h", 0.148, 0.852, 0.6137], ["B", "3a", 0, 0, 0], ["As", "3b", 0, 0, 0.5]], "relaxed_in": "r²SCAN", "before_relaxation": {"source": "a calculated one from the Alexandria database", "space_group": "C2/m", "cell": {"a": 10.687, "b": 6.323, "c": 6.92, "beta": 120.74}, "sites": [["Ba", "4i", 0.2138, 0, 0.6433], ["Pt", "4i", 0.2363, 0, 0.1639], ["Pt", "8j", 0.037, 0.276, 0.8367], ["B", "2a", 0, 0, 0], ["As", "2d", 0, 0.5, 0.5]]}}, "values": {"formation_energy_eV_per_atom": -0.693, "energy_above_hull_meV_per_atom": 70, "cohesive_energy_eV_per_atom": 5.41, "band_gap_eV": 0.0, "states_at_fermi_level_per_eV_per_atom": 0.43, "unenhanced_sommerfeld_coefficient_mJ_per_K2_per_mol_of_atoms": 1.02, "density_g_per_cm3": 12.97, "volume_Å3_per_atom": 19.6, "magnetic_order": "none", "formation_energy_with_spin_orbit_eV_per_atom": -0.65, "band_gap_with_spin_orbit_eV": 0.0, "states_at_fermi_level_with_spin_orbit_per_eV_per_atom": 0.41, "dimensions_of_bonding": 3, "is_polar": false, "nearest_neighbours_Å": {"Pt–B": 2.21, "Pt–As": 2.54, "Ba–Pt": 3.36}, "neighbours": {"Ba": "12 Pt (6 at 3.36 and 6 at 3.41 Å), 1 B at 3.66 Å, 3 As at 3.70 Å and 3 Ba at 3.95 Å [3 more B at 4.18 Å]", "Pt": "1 B at 2.21 Å, 1 As at 2.54 Å, 4 Pt (2 at 2.72 and 2 at 2.78 Å) and 4 Ba (2 at 3.36 and 2 at 3.41 Å)", "B": "6 Pt at 2.21 Å", "As": "6 Pt at 2.54 Å and 6 Ba at 3.70 Å"}, "lowest_mixture_of_other_formulas": [{"formula": "BaPt4B", "space_group": "Pnma", "share_of_atoms": 0.6, "formation_energy_eV_per_atom": -0.655, "structure_is_by_analogy": true}, {"formula": "BaPtAs", "space_group": "P2_13", "share_of_atoms": 0.2, "formation_energy_eV_per_atom": -1.157, "structure_is_from": "the Materials Project"}, {"formula": "Ba2Pt8As", "space_group": "Amm2", "share_of_atoms": 0.167, "formation_energy_eV_per_atom": -0.677, "structure_is_by_analogy": true}, {"formula": "BaPt4As6", "space_group": "C2/c", "share_of_atoms": 0.033, "formation_energy_eV_per_atom": -0.776, "structure_is_from": "the Materials Project"}], "energy_above_that_mixture_meV_per_atom": 70}, "notes_on_the_results": {"notes": ["The crystal's relaxation began in space group C2/m with 10 atoms in the primitive cell, and ended within 0.03 Å of the higher symmetry of space group R-3m.", "Through its 3 As, Ba shares edges with 3 Ba, and corners with 9 Ba (Ba–As–Ba 116 to 180°). That count leaves out Pt and B.", "The formation energy is relative to bcc Ba, fcc Pt, α-rhombohedral B and black As (not its usual form).", "No lower state came from starting with parallel spins."]}, "run_times": {"relaxation_and_ground_state": ["The learned potential PET-MAD, first guess at the structure, which DFT may not use (10 atoms): 12 s on 4 vCPUs (AMD EPYC).", "Our DFT code, r²SCAN single point, 2 runs (10 atoms): 14 s (160 k-points, light settings) and 22 s (48 k-points, spin-polarised) on 4 vCPUs (AMD EPYC).", "Our DFT code, r²SCAN single point, 2 runs (10 atoms, 160 k-points, spin-polarised, light settings): 9 to 11 s each on 16 vCPUs (AMD EPYC).", "Our DFT code, r²SCAN relaxation, 2 runs (10 atoms): 18 s (192 k-points, 7 steps) and 29 s (448 k-points, 6 steps) on 16 vCPUs (AMD EPYC).", "Our DFT code, r²SCAN single point with band energies (10 atoms, 240 k-points, bands at 296 k-points): 28 s on 16 vCPUs (AMD EPYC).", "Our DFT code, r²SCAN single point with density of states (10 atoms, 5×5×5 k-mesh, 10×10×10 k-mesh for the density of states): 10 s on 16 vCPUs (AMD EPYC).", "Our DFT code, r²SCAN+SOC single point with density of states (10 atoms, 5×5×5 k-mesh, 10×10×10 k-mesh for the density of states): 48 s on 16 vCPUs (AMD EPYC).", "Together these used 44 vCPU-minutes."]}}